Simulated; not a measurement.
{"formula": "MgH2", "space_group": "P4_2/mnm", "property": "the gap in a hybrid whose share of exact exchange follows the crystal's screening", "method": {"name": "a dielectric-dependent hybrid, starting from the crystal as relaxed in r²SCAN", "program": "dft", "run_in": "DD-r²SCANH", "in_general": "DD-r²SCANH is r²SCAN with a share 1/ε∞ of exact exchange at every range. Elements beyond Ni bring spin–orbit coupling, except beside some lanthanides. Zero-point motion, narrowing wide gaps by up to 1 eV, is omitted. Allowing for both, over 39 solids (Riemelmoser et al., 2026, Nat. Commun. 17, 8323) its mean error was 0.1 eV for gaps under 4.5 eV and 0.4 above. HSE06 rivals it only below 2 eV. The DFT code gives the permittivity and the levels, and our own scripts find the band edges among them.", "caveats": ["This hybrid has no fitted number, but its authors chose r²SCAN as its base by agreement with measured band gaps, and this crystal may have been among those compared."]}, "notes": ["The DFT code calculated the crystal as relaxed in r²SCAN, with no atom moved, in the dielectric-dependent hybrid DD-r²SCANH, which here is r²SCAN with 27.5% exact exchange at every range."], "structure": {"cell": {"a": 4.484, "c": 2.997}, "sites": [["Mg", "2a", 0, 0, 0], ["H", "4f", 0.3047, 0.3047, 0]], "relaxed_in": "r²SCAN", "starting_structure": "a measured one from the Crystallography Open Database"}, "values": {"band_gap_by_DD-r²SCANH_in_eV": 6.16, "excess_of_the_least_direct_gap_over_the_band_gap_by_DD-r²SCANH_in_eV": 0.97, "electronic_permittivity_by_r²SCAN": 3.63}, "notes_on_the_results": {"notes": ["That share is the inverse of the electronic permittivity, which by perturbation theory in r²SCAN is 3.63, the mean of the principal values 3.62, 3.62 and 3.65.", "Band gap in DD-r²SCANH, without spin–orbit coupling: 6.16 eV, indirect, from a point near k = (0.14, 0.14, 0.04) to a point near k = (0.4, 0.4, 0.5). The least direct gap is 7.13 eV, at a point near k = (0.36, 0.36, 0.5). Here k is in the reciprocal axes of the conventional cell."]}, "run_times": {"this_calculation": ["r²SCAN DFPT permittivity and Born charges with their ground state (6 atoms, 144 k-points, 288-point k-mesh for the field's response in a reduced basis): 14 s on 4 vCPUs (AMD EPYC).", "r²SCAN-based global hybrid single point with band energies (6 atoms, 108 k-points, bands at 6 k-points): 8 s on 16 vCPUs (AMD EPYC).", "Together these used 3.1 vCPU-minutes."]}}